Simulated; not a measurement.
{"formula": "Ge4Te3S", "space_group": "P2/c", "property": "refractive index and optical absorption", "method": {"name": "r²SCAN+rVV10 by independent particles, moved to HSE06's gap, without excitons, local fields, phonons or spin–orbit coupling", "program": "dft", "known_error": "In our tests on 54 crystals with direct gaps over 1.2 eV, it missed the refractive index measured below the gap by 3% on average, while Abbe numbers were about a quarter too high, and absorption near the edge was often only half the measured."}, "notes": ["If p, d or f levels of Te form a band edge, spin–orbit coupling mixes them, which can shrink the spread between polarisations."], "caution": "Some of these results are doubtful; see the notes after them.", "structure": {"cell": {"a": 7.114, "b": 8.612, "c": 7.163, "beta": 110.44}, "sites": [["Ge", "4g", 0.2469, 0.1478, 0.4915], ["Ge", "4g", 0.2774, 0.3375, 0.0244], ["Te", "2e", 0, 0.3674, 0.25], ["Te", "2e", 0, 0.8782, 0.25], ["Te", "2f", 0.5, 0.622, 0.25], ["S", "2f", 0.5, 0.1541, 0.25]], "relaxed_in": "r²SCAN+rVV10", "starting_structure": "a calculated one from the Alexandria database"}, "values": {"refractive_index_at_long_wavelengths": 6.11, "electronic_permittivity": 37.3, "refractive_index_at_589_nm": 4.22, "refractive_index_at_589_nm_by_polarisation": {"at 29° from a": 3.89, "at 49° from c": 4.21, "along b": 4.71}, "birefringence_at_long_wavelengths": 1.59, "birefringence_at_589_nm": 0.822, "abbe_number": null, "onset_of_direct_absorption_at_1_per_μm_eV": 0.8, "onset_above_band_gap_eV": 0.13, "onset_of_direct_absorption_at_10_per_μm_eV": 1.04, "direct_absorption_at_589_nm_per_μm": 120, "efficiency_of_an_ideal_solar_cell_0.5_μm_thick_by_direct_absorption_percent": 20.2}, "ground_state": {"method": "r²SCAN+rVV10", "program": "dft", "energy_above_hull_meV_per_atom": 79, "magnetic_order": "none"}, "notes_on_the_results": {"notes": ["Every transition is moved up by 0.28 eV, which makes the least direct gap 0.76 eV, as in HSE06. The band gap in HSE06 is 0.67 eV, and without phonons nothing is absorbed between the two.", "The transition across r²SCAN+rVV10's least direct gap, at Γ, is allowed: its Kane energy 2|p|²/m is 4.83 eV, as a mean over polarisations.", "Some polarisation reaches 1 per μm at 0.77 eV, and at 0.98 eV all of them do, a spread of 0.21 eV. The first polarisation lies at 16° from a and the last along b, 90° apart.", "Up to 8 eV, the mean ε₂, smoothed, has a peak of 68 at 1.8 eV.", "Light of 589 nm lies above the direct gap, so the index there is the real part of a complex one, which we haven't tested and which can change fast with the wavelength. The mean index doesn't rise from 656 nm to 486, where it is 5.87 and 2.92, so it has no Abbe number.", "Sunlight (AM1.5G) offers 61.1 mA/cm² above the band gap of 0.67 eV, of which a film 500 nm thick on a mirror, with no reflection at its front, absorbs 55.0 by direct transitions. With only the radiative loss of a perfect absorber with that gap, a film's efficiency would be 20.2%.", "Spin–orbit coupling, which is left out, narrows the least direct gap by 0.06 eV, and may move the onsets by as much.", "The onsets share the error of HSE06's gap. In our tests on 27 semiconductors to which it gave under 1 eV, HSE06 missed the measured gap by 0.2 eV on average.", "The remaining notes are on the crystal's structure and ground state.", "In r²SCAN+rVV10, a gap as narrow as this crystal's is often half the real one, or less."]}, "run_times": {"this_property": ["HSE06 single point with band energies (16 atoms, 40 k-points, bands at 10 k-points): 39 s on 32 vCPUs (AMD EPYC).", "r²SCAN+rVV10 single point with independent-particle optics, 2 runs (16 atoms, 90 k-points): 22 s (1 k-point for the optics, 21 empty bands) and 38 min (75 empty bands) on 16 vCPUs (AMD EPYC).", "Together these used 10 vCPU-hours."]}}